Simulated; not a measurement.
{"formula": "Ag7NbS6", "space_group": "P1", "property": "relaxed structure and formation energy", "method": {"name": "r²SCAN", "program": "dft", "known_error": "On compounds other than oxides and halides in our tests, it missed measured formation enthalpies by 0.06 eV per atom and volumes by 1.6% on average. Its competing phases and elements may have used any of our builds. Put on one zero, their energies agreed within 0.13 meV per atom in nine of ten, but about one magnetic run in fifty ended in another state."}, "notes": ["DFT took every step of the relaxation. No distortion of lower symmetry was looked for, except any that an order of spins or orbitals brings, so the crystal may be unstable against one.", "The hull is built from a list of measured and predicted phases of these elements, in the same method. Most of those were relaxed by a learned potential and then loosely by DFT, which in a few left the potential's cell as it was.", "In our tests the cohesive energies of 22 transition metals missed by 0.4 eV per atom on average, and a compound carries its elements' errors in proportion.", "A label such as Ag1 counts that element's sites, in the structure's order.", "The formation energy is relative to fcc Ag, bcc Nb and orthorhombic S₈.", "r²SCAN puts Cu's and Ag's filled d levels too high, so such a compound's gap is typically 0.6 to 1.1 eV too narrow, and can close."], "caution": "Some of these results are doubtful; see the notes after them.", "structure": {"cell": {"a": 7.506, "b": 7.463, "c": 7.689, "alpha": 92.14, "beta": 120.69, "gamma": 119.15}, "sites": [["Ag", "1a", 0, 0, 0], ["Ag", "1a", 0.0956, 0.7987, 0.3545], ["Ag", "1a", 0.3599, 0.872, 0.1706], ["Ag", "1a", 0.4485, 0.008, 0.8245], ["Ag", "1a", 0.5487, 0.3218, 0.4184], ["Ag", "1a", 1.0346, 0.0514, 0.6102], ["Ag", "1a", 1.0335, 0.4247, 0.7789], ["Nb", "1a", 1.0338, 0.3033, 0.3115], ["S", "1a", 0.3241, 0.4557, 0.6839], ["S", "1a", 0.271, 0.4346, 0.1799], ["S", "1a", 0.5843, 0.0396, 0.5766], ["S", "1a", 0.749, 0.3916, 0.1817], ["S", "1a", 0.7698, 0.9152, 0.1782], ["S", "1a", 1.023, 0.7718, 0.7783]], "relaxed_in": "r²SCAN", "before_relaxation": {"source": "a calculated one from the Materials Project", "space_group": "P1", "cell": {"a": 7.552, "b": 7.574, "c": 7.643, "alpha": 92.19, "beta": 117.77, "gamma": 118.52}, "sites": [["Ag", "1a", 0, 0, 0], ["Ag", "1a", 0.0096, 0.7775, 0.3086], ["Ag", "1a", 0.342, 0.8179, 0.1896], ["Ag", "1a", 0.3697, 0.0007, 0.7803], ["Ag", "1a", 0.55, 0.4399, 0.3701], ["Ag", "1a", 0.7971, 0.0632, 0.583], ["Ag", "1a", 0.9792, 0.5183, 0.7579], ["Nb", "1a", 0.8971, 0.2903, 0.1985], ["S", "1a", 0.1222, 0.3959, 0.5542], ["S", "1a", 0.161, 0.4179, 0.0811], ["S", "1a", 0.4355, 0.0931, 0.4706], ["S", "1a", 0.6459, 0.4106, 0.0785], ["S", "1a", 0.6578, 0.9167, 0.0633], ["S", "1a", 0.9312, 0.8136, 0.6728]]}}, "values": {"formation_energy_eV_per_atom": -0.343, "energy_above_hull_meV_per_atom": 33, "cohesive_energy_eV_per_atom": 3.5, "band_gap_eV": 1.15, "gap_is_direct": false, "least_direct_gap_eV": 1.34, "density_g_per_cm3": 5.78, "volume_Å3_per_atom": 21.37, "magnetic_order": "none", "dimensions_of_bonding": 3, "is_polar": true, "nearest_neighbours_Å": {"Nb–S": 2.28, "Ag–S": 2.48}, "neighbours": {"Ag1": "4 S (3 at 2.49 to 2.63 and 1 at 3.32 Å), 4 Ag at 2.99 to 3.16 Å and 1 Nb at 3.06 Å [1 more S at 3.84 Å]", "Ag2": "3 S (1 at 2.50, 1 at 2.56 and 1 at 2.71 Å) and 4 Ag at 2.85 to 3.09 Å", "Ag3": "4 S (2 at 2.50 to 2.54 and 2 at 2.90 to 3.01 Å, the nearest two 152° apart) and 5 Ag at 2.85 to 3.16 Å [1 more S at 3.50 Å]", "Ag4": "4 S at 2.55 to 2.96 Å, 3 Ag (2 at 2.88 and 1 at 3.15 Å) and 1 Nb at 3.37 Å", "Ag5": "4 S at 2.52 to 3.04 Å and 3 Ag (1 at 2.89, 1 at 3.01 and 1 at 3.06 Å) [AgS₄, with angles of 89 to 149°; 1 more S at 3.61 Å]", "Ag6": "4 S (3 at 2.48 to 2.66 and 1 at 3.21 Å), 4 Ag at 2.88 to 3.16 Å and 1 Nb at 3.02 Å", "Ag7": "4 S (1 at 2.55 and 3 at 2.63 Å) and 3 Ag (1 at 2.89, 1 at 3.03 and 1 at 3.16 Å) [AgS₄ tetrahedron, angles 101 to 117°]", "Nb": "4 S at 2.28 to 2.34 Å and 5 Ag at 3.02 to 3.47 Å [NbS₄ tetrahedron, angles 103 to 113°]", "S1": "1 Nb at 2.28 Å and 2 Ag at 2.53 and 2.55 Å", "S2": "1 Nb at 2.32 Å and 4 Ag (1 at 2.52, 2 at 2.63 and 1 at 3.01 Å)", "S3": "7 Ag (5 at 2.53 to 2.63 and 2 at 3.21 to 3.32 Å)", "S4": "1 Nb at 2.29 Å and 3 Ag (1 at 2.50, 1 at 2.76 and 1 at 2.82 Å)", "S5": "1 Nb at 2.34 Å and 5 Ag at 2.58 to 2.96 Å", "S6": "6 Ag (5 at 2.48 to 2.63 and 1 at 3.04 Å)"}, "lowest_mixture_of_other_formulas": [{"formula": "Ag3NbS4", "space_group": "P-43m", "share_of_atoms": 0.571, "formation_energy_eV_per_atom": -0.563, "structure_is_by_analogy": true}, {"formula": "Ag2S", "space_group": "Cmcm", "share_of_atoms": 0.429, "formation_energy_eV_per_atom": -0.125, "structure_is_from": "the Materials Project"}], "energy_above_that_mixture_meV_per_atom": 33}, "measured": ["Measured on NbAg7S6 (Pc): volume 20.50 Å³/atom (diffraction)."], "notes_on_the_results": {"notes": ["The crystal's relaxation moved far from the starting structure.", "Through its 3 to 4 S, each Ag shares edges with 0 to 4 Ag and 0 to 1 Nb, and corners with 7 to 14 Ag (Ag–S–Ag 68 to 152°) and 0 to 2 Nb. Through its 4 S, Nb shares edges with 3 Ag, and corners with 8 Ag.", "Another structure of this formula, one from the Materials Project in space group Pc, lies 10 meV per atom above the crystal.", "No moments survive from a start with parallel spins.", "The band gap is indirect, from a point near k = (−0.4, 0.29, 0.45) to Γ. The least direct gap lies at Γ. Here k is in the reciprocal axes of the conventional cell."]}, "run_times": {"relaxation_and_ground_state": ["The learned potential PET-MAD, first guess at the structure, which DFT may not use (14 atoms): 23 s on 4 vCPUs (AMD EPYC).", "r²SCAN single point, 2 runs (14 atoms): 9 s (36 k-points, spin-polarised) and 25 s (5×5×5 k-mesh) on 16 vCPUs.", "r²SCAN single point (14 atoms, 3×3×3 k-mesh, spin-polarised): 58 s on 4 vCPUs (Intel Xeon).", "r²SCAN relaxation, 6 runs (14 atoms): from 10 s (36 k-points, 2 steps) to 64 s (36 k-points, 11 steps) on 16 vCPUs (Intel Xeon), summing to 3.0 min.", "r²SCAN single point with band energies (14 atoms, 36 k-points, bands at 155 k-points): 33 s on 16 vCPUs (Intel Xeon).", "r²SCAN single point with band energies (14 atoms, 36 k-points, bands at 22 k-points): 19 s on 4 vCPUs (Intel Xeon).", "Together these used 73 vCPU-minutes."]}}